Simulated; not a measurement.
{"formula": "Fr2PoBr2Cl4", "space_group": "I4/mmm", "property": "relaxed structure and formation energy", "method": {"name": "r²SCAN+rVV10", "program": "our DFT code", "known_error": "On compounds with a large volume per atom in our tests, it missed measured formation enthalpies by 0.06 eV per atom and volumes by 1.7% on average."}, "notes": ["A learned potential took the relaxation's first steps, and DFT finished it. No distortion of lower symmetry was looked for, except any that an order of spins or orbitals brings, so the crystal may be unstable against one.", "The values with spin–orbit coupling rest on a further run, with no atom moved. All the others leave it out. In our tests on six compounds, our DFT code and VASP differed by 0.01 eV per atom on average in the coupling's effect on the formation energy.", "The hull is built from a list of measured and predicted phases of these elements, in the same method. Most of those were relaxed by a learned potential and then loosely by DFT, which in a few left the potential's cell as it was.", "The density takes Po's mass number as 209.", "Our list of phases has no other structure of this formula, so none was compared.", "Nearly all the compounds of Fr and Po from which the hull is built are copies of like elements' compounds, so a missing competing phase is likelier than usual.", "Polonium and francium have no stable isotopes, so this crystal is radioactive.", "Without spin–orbit coupling, the gap in r²SCAN+rVV10 of a compound of Pb, Bi or Po can be far wider than the real one, as it is in PbTe and Bi₂Te₃.", "With spin–orbit coupling a gap in r²SCAN+rVV10 is usually too narrow, so it needn't be nearer the real one than the gap without."], "values": {"formation_energy_eV_per_atom": -1.55, "energy_above_hull_meV_per_atom": 3, "band_gap_eV": 3.08, "gap_is_direct": false, "least_direct_gap_eV": 3.43, "density_g_per_cm3": 5.13, "volume_Å3_per_atom": 34.44, "magnetic_order": "none", "formation_energy_with_spin_orbit_eV_per_atom": -1.49, "band_gap_with_spin_orbit_eV": 2.16, "least_direct_gap_with_spin_orbit_eV": 2.49, "dimensions_of_bonding": 3, "is_polar": false, "nearest_neighbours_Å": {"Po–Cl": 2.61, "Po–Br": 2.76, "Fr–Cl": 3.78}, "neighbours": {"Fr": "8 Cl at 3.78 Å and 4 Br at 3.84 Å [FrCl₈Br₄ cuboctahedron]", "Po": "4 Cl at 2.61 Å and 2 Br at 2.76 Å [PoCl₄Br₂ octahedron]", "Br": "1 Po at 2.76 Å and 4 Fr at 3.84 Å", "Cl": "1 Po at 2.61 Å and 4 Fr at 3.78 Å"}, "lowest_mixture_of_other_formulas": [{"formula": "Fr2PoCl6", "space_group": "Fm-3m", "share_of_atoms": 0.667, "formation_energy_eV_per_atom": -1.675, "structure_is_by_analogy": true}, {"formula": "Fr2PoBr6", "space_group": "Fm-3m", "share_of_atoms": 0.333, "formation_energy_eV_per_atom": -1.308, "structure_is_by_analogy": true}], "energy_above_that_mixture_meV_per_atom": 3}, "structure": {"cell": {"a": 7.667, "c": 10.544}, "sites": [["Fr", "4d", 0, 0.5, 0.25], ["Po", "2a", 0, 0, 0], ["Br", "4e", 0, 0, 0.262], ["Cl", "8h", 0.2411, 0.2411, 0]], "relaxed_in": "r²SCAN+rVV10", "before_relaxation": {"source": "a guess, made by putting other elements into another crystal's structure, with its cell estimated from like compounds, by learned potentials and a fit to DFT's volumes", "space_group": "I4/mmm", "cell": {"a": 7.74, "c": 10.815}, "sites": [["Fr", "4d", 0, 0.5, 0.25], ["Po", "2a", 0, 0, 0], ["Br", "4e", 0, 0, 0.2579], ["Cl", "8h", 0.2408, 0.2408, 0]]}}, "notes_on_the_results": {"notes": ["The formation energy is relative to bcc Fr (a calculated form, as the solid has never been made), simple cubic Po, solid Br₂ and Cl₂ molecules.", "The relaxed crystal is itself among the listed phases, one built by analogy with a form of Cs₂TeBr₂Cl₄.", "No moments survive from a start with parallel spins.", "The band gap is indirect, from the zone-boundary point k = (0, 0, 1) to the zone-boundary point k = (0.5, 0, 0.5). The least direct gap lies at the zone-boundary point k = (0.5, 0, 0.5). Here k is in the reciprocal axes of the conventional cell."]}, "run_times": {"relaxation_and_ground_state": ["The learned potential PET-MAD, first guess at the structure, which DFT may not use (9 atoms): 23 s on 4 vCPUs (Intel Xeon).", "Our DFT code, r²SCAN+rVV10 single point, 3 runs (9 atoms): from 12 s (3×3×3 k-mesh) to 48 s (3×3×3 k-mesh, spin-polarised) on 4 vCPUs (Intel Xeon), summing to 80 s.", "Our DFT code, r²SCAN+rVV10 relaxation (9 atoms, 3×3×3 k-mesh, 7 steps): 89 s on 4 vCPUs (Intel Xeon).", "Our DFT code, r²SCAN+rVV10 single point with band energies, 2 runs (9 atoms, 3×3×3 k-mesh): 21 s (bands at 19 k-points) and 30 s (bands at 39 k-points) on 4 vCPUs (Intel Xeon).", "Our DFT code, r²SCAN+rVV10+SOC single point with band energies, 2 runs (9 atoms, 3×3×3 k-mesh): 30 s (bands at 10 k-points) and 2.0 min (with a search for the band edges over many further k-points) on 16 vCPUs (Intel Xeon).", "Together these used 56 vCPU-minutes."]}}